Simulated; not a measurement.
{"formula": "Y2PtCu3", "space_group": "Pmm2", "property": "electric field gradients and quadrupole couplings", "method": {"name": "r²SCAN", "program": "dft", "known_error": "These runs use's own PAW data, which differ from the ground state's."}, "notes": ["The gradients are for atoms at rest. Vzz is the tensor's principal value of largest size. A coupling is the size of eQVzz/h, for the isotope's tabulated quadrupole moment Q (Stone, IAEA, INDC(NDS)-0833, 2021). A site's number counts its element's sites in the structure's order.", "Spin–orbit coupling is left out, which can move the gradients at and beside Pt. In our tests it moved some heavy elements' by next to nothing, and Bi's in Bi₂Se₃ by over half.", "We haven't compared a gradient at Pt with measurement, so the known error doesn't cover it."], "caution": "Some of these results are doubtful; see the notes after them.", "structure": {"cell": {"a": 3.61, "b": 4.243, "c": 7.345}, "sites": [["Y", "1a", 0, 0, 0], ["Y", "1b", 0, 0.5, 0.4857], ["Pt", "1c", 0.5, 0, 0.3291], ["Cu", "1c", 0.5, 0, 0.6724], ["Cu", "1d", 0.5, 0.5, 0.1456], ["Cu", "1d", 0.5, 0.5, 0.822]], "relaxed_in": "r²SCAN", "starting_structure": "a calculated one from the Alexandria database"}, "values": {"sites": {"Y1": {"Vzz_1e21_V_per_m2": -3.77, "asymmetry": 0.9}, "Y2": {"Vzz_1e21_V_per_m2": 3.46, "asymmetry": 0.86}, "Pt": {"Vzz_1e21_V_per_m2": 22.8, "asymmetry": 0.17, "Vzz_axis": "along a"}, "Cu1": {"Vzz_1e21_V_per_m2": 6.09, "asymmetry": 0.25, "isotope": "63Cu", "quadrupole_coupling_size_MHz": 32.4, "highest_NQR_line_MHz": 16.4}, "Cu2": {"Vzz_1e21_V_per_m2": 6.74, "asymmetry": 0.19, "isotope": "63Cu", "quadrupole_coupling_size_MHz": 35.9, "highest_NQR_line_MHz": 18.0}, "Cu3": {"Vzz_1e21_V_per_m2": 4.69, "asymmetry": 0.29, "isotope": "63Cu", "quadrupole_coupling_size_MHz": 25.0, "highest_NQR_line_MHz": 12.6}}}, "ground_state": {"method": "r²SCAN", "program": "dft", "energy_above_hull_meV_per_atom": 71, "magnetic_order": "none"}, "notes_on_the_results": {"notes": ["By Löwdin's projections in the DFT code, Pt's d orbitals hold 9.15 electrons, and dxy + dx²−y² − (dxz + dyz)/2 − dz² is −0.04, with z along the axis of Vzz. These counts move charge from anions to cations, so they compare only between sites with like neighbours, and to about 0.03 electron. A positive imbalance makes Vzz more positive, but uneven p orbitals, which aren't counted, often outweigh it.", "The gradient at Pt is what is left of large parts that cancel.", "At Y1, Y2, Cu1, Cu2 and Cu3, a coarser mesh of k-points may change the gradient by up to a quarter, or by 0.04 × 10²¹ V/m² where it is small.", "Where the asymmetry is near 1, Vzz's sign and axis say little."]}, "run_times": {"this_property": ["r²SCAN single point with electric field gradients (6 atoms, 3,536 k-points): 4.1 min on 4 vCPUs (Intel Xeon).", "r²SCAN single point with electric field gradients on a coarser k-mesh as a check (6 atoms, 1,680 k-points): 56 s on 4 vCPUs (Intel Xeon).", "r²SCAN single point (6 atoms, 792 k-points): 35 s on 4 vCPUs (AMD EPYC).", "Together these used 22 vCPU-minutes."]}}